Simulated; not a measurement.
{"fragment": "CH3CH(CH)O", "formula": "C3H5O", "face": "C54-TiSi₂(131)", "about": "Part of a network of reactions for the thermal atomic layer deposition of TiSi2 on itself. The slab was cut from the crystal at rev-vdW-DF2's lattice (a = 4.805, b = 8.267, c = 8.541 Å), and is 7.5 Å thick, with its lowest 50% of atoms held and Si and Ti outermost. In rev-vdW-DF2 its surface energy is 10% above that of the lowest face that was tried, (111), at chemical potentials midway between those of the film's equilibria with its two neighbouring solids. In rev-vdW-DF2's tests of this slab with Cl, CO and an adatom, a finer k-mesh than the energies' moved an energy of adsorption by up to 0.01 eV (0.8%), a wider cell (where the site was the same) by 0.008 eV (0.5%), and more held layers by 0.01 eV (0.7%), where the percentages are of those energies' mean size. By rev-vdW-DF2's static energies this ending would take up more Si even at the film's Si-poor limit, so a lone fragment here binds to a face that would probably be partly covered. The film is taken to be this form of the crystal, though it may grow in another, or be amorphous.", "method": "Plane-wave PAW DFT. rev-vdW-DF2 made the structures and vibrations, from starts that learned potentials proposed, and r²SCAN+rVV10, optB88-vdW and RPBE are single points on those structures. optB88-vdW is close kin to rev-vdW-DF2, so their agreement shows little, and RPBE has no dispersion, so it binds large fragments too weakly. A star marks what is adsorbed. Each fragment is alone in its cell on a clean face, where a film that grows is crowded and rough. Energies are electronic, with no zero-point energy unless they say so. The slab is Ti24Si48, with its lowest 36 atoms held, in a cell of 1.11 nm² by 25 Å, with a dipole correction. Its k-mesh is 2×2 shifted for structures and 3×3 shifted for energies, which are extrapolated from a Gaussian smearing of 0.2 eV. Each energy had a search for lower electronic states. rev-vdW-DF2's also tested for a magnet, and the other methods have spin only where it found one. Free molecules and solids were relaxed in rev-vdW-DF2 too, in cells and meshes of their own, and each method has one cutoff for them and the slab. Atoms count as bonded within 1.22 times the sum of their covalent radii plus 0.1 Å, and hollows of different stacking aren't told apart. Wavenumbers are with the slab held still, so by the reduced mass the stretch of a bond to one of its atoms is too low, by up to about half where that atom is much the lighter.", "search": "The learned potential PET-MAD relaxed 112 starts, which were made by docking it at random sites. It then tried 64 changes to the lowest. Another learned potential relaxed 144 more starts. DFT relaxed 5 of the proposed structures.", "known_errors": ["Against 9 binding energies of H, O and small molecules on Ru, Rh and Ir, derived from measurements, the mean absolute error was 0.33 eV (29% of the mean size) in rev-vdW-DF2, 0.49 (43%) in r²SCAN+rVV10, 0.33 (29%) in optB88-vdW and 0.29 (25%) in RPBE. In rev-vdW-DF2, all of them were too strong. RPBE's error is mostly that of NH₃ and two alkanes, which it binds too weakly or not at all. In rev-vdW-DF2, 7 differences between them of over 0.2 eV (0.61 on average) were 25% off, and 100% had the right sign. So rev-vdW-DF2 missed our pass mark (0.2 eV and 25%, with differences under 50% off and 85% right in sign). Trends between faces are barely tested. No measured case had a halogen, a precursor or a large ligand, or was on Mo or a compound.", "A random 75 early fragments were searched again, about three times as hard and from another seed. In rev-vdW-DF2 that found a state over 0.1 eV lower (3% of a mean formation energy) in 6 of them, by at most 0.8 eV. The larger ones among them had had about 50 to 65 starts on PET-MAD, where later ones have 112."], "first_starts_that_became_something_else_on_PET-MAD": {"cyclo[CH(CH3)CHO]*": 5, "CH3C(CH)O* + H*": 5, "CH3CHCH* + O*": 1, "CH3C(CH2)O*": 1}, "formation_energy_eV": {"reaction": "3 CH4(g) + H2O(g) → CH3CH(CH)O* + 4.5 H2(g)", "rev-vdW-DF2": 1.21, "r²SCAN+rVV10": 1.48, "optB88-vdW": 1.11, "RPBE": 2.55, "range": "1.44 eV, 91% of their mean size (0.37 eV without RPBE)", "signs": "agree"}, "in_rev-vdW-DF2": {"bonded": "C to 1 Si and 2 Ti; H to 1 Ti; C to 1 Ti; O to 1 Ti", "bonds_to_the_slab_Å": {"C1–Si(s)": [1.86], "C1–Ti(s)": [2.16, 2.42], "H2–Ti(s)": [2.0], "C3–Ti(s)": [2.63], "O9–Ti(s)": [1.84]}, "own_bonds_Å": {"C1–H2": 1.13, "C1–C3": 1.54, "C3–H4": 1.11, "C3–C5": 1.52, "C5–H6": 1.1, "C5–H7": 1.1, "C5–H8": 1.1, "C3–O9": 1.43}, "bader_charge_e": -1.64, "bader_charges_e": {"C1": -1.19, "H2": -0.01, "C3": 0.52, "H4": 0.01, "C5": 0.03, "H6": 0.0, "H7": 0.02, "H8": 0.0, "O9": -1.02}, "work_function_eV": {"clean": 4.38, "with_it": 4.33}, "d_band_centre_of_the_bonded_atoms_when_clean_eV": 1.09, "largest_move_of_a_slab_atom_Å": 0.21, "wavenumbers_cm-1": "65 110 146 237 258 343 367 494 608 611 681 840 903 1029 1052 1085 1256 1277 1325 1346 1427 1437 2618 2883 2939 3007 3027", "poses_and_their_eV_above_it_on_the_structures_mesh": [["C to 1 Si and 2 Ti; H to 1 Ti; C to 1 Ti; O to 1 Ti", 0.0], ["C to 2 Si and 1 Ti; H to 1 Ti; O to 1 Si and 1 Ti", 0.21], ["C to 1 Si and 1 Ti; O to 1 Ti", 0.26]], "structure_Å": "C1 0.00 0.00 1.14; H2 -0.09 -1.10 1.39; C3 -0.40 0.81 2.39; H4 0.47 1.37 2.79; C5 -1.00 -0.08 3.47; H6 -1.85 -0.65 3.07; H7 -1.35 0.54 4.31; H8 -0.24 -0.78 3.84; O9 -1.37 1.78 1.97; Ti(s) -0.46 -1.24 -0.57; Ti(s) -1.44 1.67 0.13; Si(s) 1.34 0.57 -0.02"}, "run_times": ["a search for a fragment's poses with the learned potential PET-MAD (81 atoms): 483 s on 16 vCPUs (AMD EPYC).", "relaxations with a learned potential, and not DFT (81 atoms): 21 s on one shared H100.", "rev-vdW-DF2 relaxation of a slab, 6 runs (72 to 81 atoms): 31 to 208 s each on 16 vCPUs (AMD EPYC, Intel Xeon).", "rev-vdW-DF2 single point on a slab, with a search for lower electronic states, 3 runs (72 to 81 atoms): 14 to 661 s each on 16 vCPUs (AMD EPYC, Intel Xeon).", "r²SCAN+rVV10 single point on a slab, with a search for lower electronic states, 2 runs (72 to 81 atoms): 104 to 234 s each on 16 vCPUs (AMD EPYC, Intel Xeon).", "optB88-vdW single point on a slab, with a search for lower electronic states, 2 runs (72 to 81 atoms): 31 to 91 s each on 16 vCPUs (AMD EPYC).", "RPBE single point on a slab, with a search for lower electronic states, 2 runs (72 to 81 atoms): 36 to 40 s each on 16 vCPUs (Intel Xeon).", "rev-vdW-DF2 force constants of an adsorbate by finite differences in the DFT code, 2 runs (81 atoms): 392 to 475 s each on 16 vCPUs (AMD EPYC, Intel Xeon)."]}